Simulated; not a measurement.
{"formula": "Cu2ZrAl", "space_group": "Fm-3m", "property": "surface energy and work function", "of": {"face": "(1 1 1)", "terminations": ["Cu, with Al at 0.89 Å beneath it as cut", "Zr, with Cu at 0.90 Å beneath it as cut"]}, "method": {"name": "r²SCAN on a slab", "program": "dft", "known_error": "In our r²SCAN tests, work functions were 0.2 eV too low on average and up to 0.7 (37 faces of 16 crystals), and five elements' mean surface energies within 21% of measurement; compounds' are untested."}, "notes": ["The surface stress is rough: in our test on one face of a metal, it went from 0.8 to 1.9 N/m with the mesh and the thickness.", "The cut breaks 24.0 Cu–Zr (2.69 Å), 18.0 Cu–Cu (3.10 Å), 18.0 Zr–Al (3.10 Å) and 12.0 Cu–Al (2.69 Å) bonds per nm², for the two new faces together.", "The slab's two sides differ, so its energy and stress are their means, and any pair of numbers is in the order of the terminations.", "The slab is bare and stoichiometric. A learned potential (PET-OMat) chose its cut and starting positions, from which r²SCAN relaxed it, with its middle held. A reconstruction may have been missed, and no other thickness was tried."], "structure": {"cell": {"a": 6.203}, "sites": [["Cu", "8c", 0.25, 0.25, 0.25], ["Zr", "4a", 0, 0, 0], ["Al", "4b", 0.5, 0.5, 0.5]], "relaxed_in": "r²SCAN", "starting_structure": "a calculated one from the Materials Project", "slab": {"atoms": 16, "thickness_A": 14.3, "surface_cell": {"a": 4.39, "b": 4.39, "gamma": 120.0}}}, "values": {"mean_surface_energy_J_per_m2": 1.9, "work_function_eV": [3.69, 3.05], "mean_tensile_surface_stress_averaged_over_directions_N_per_m": 3.0, "outer_atoms_move_out_from_slab_middle_A": [{"Cu": -0.19}, {"Zr": -0.17}]}, "ground_state": {"method": "r²SCAN", "program": "dft", "energy_above_hull_meV_per_atom": 8, "magnetic_order": "none"}, "run_times": {"this_property": ["The learned potential PET-OMat, first guess at the structure, which DFT may not use (4 atoms): 8 s on 4 vCPUs (Intel Xeon).", "The learned potential PET-OMat, screening and relaxations of candidate slabs, 3 runs (at most 112 atoms): from 31 s (1 face) to 87 s (8 faces) on 16 vCPUs, summing to 2.7 min.", "r²SCAN relaxation in a fixed cell, 3 runs (cell with vacuum): from 16 s (16 atoms, 81 k-points, 5 steps) to 32 s (28 atoms, 54 k-points, 4 steps) on 16 vCPUs (AMD EPYC), summing to 67 s.", "r²SCAN single point, 2 runs (cell with vacuum): 20 s (20 atoms, 169 k-points) and 39 s (28 atoms, 117 k-points) on 16 vCPUs (AMD EPYC).", "r²SCAN single point, 4 runs: from 30 s (4 atoms, 3,211 k-points) to 54 s (16 atoms, 169 k-points, cell with vacuum) on 4 vCPUs (AMD EPYC), summing to 2.8 min.", "Together these used 89 vCPU-minutes.", "These runs were for 3 cuts of its faces together."]}}